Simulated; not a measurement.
{"formula": "AgGaS2", "space_group": "I-42d", "property": "phonon spectrum", "method": {"name": "harmonic phonons by finite displacements in r²SCAN", "program": "The DFT code for the forces and phonopy 4.13 for the interpolation, with our own scripts for the force constants and sums", "known_error": "In our tests of r²SCAN on insulators without moments, the highest optical frequency at Γ, without any longitudinal shift, was typically 1.3% from the measured one (91 crystals) and the entropy at 298 K 1.2% (62), with nine in ten within about 6 and 4%, but one soft polar mode was 30% too low."}, "notes": ["The force constants are from frozen waves at 4 distinct wavevectors, on a superlattice that is at least 11 Å across.", "The LO–TO splitting is from Born charges and ε∞ found by perturbation theory with r²SCAN.", "The optical frequencies at Γ are without the shift of the longitudinal modes.", "The sums over the modes are given whether or not the crystal survives to each temperature, and leave out anharmonicity and thermal expansion.", "An instability between the calculated wavevectors could be missed, as could a weak one to a uniform strain.", "The Debye temperature is that of a Debye spectrum with the same mean frequency, and can lie far from the usual one, which rests on the sound waves.", "The dispersion's lines are in the reciprocal axes of the conventional cell, and run from Γ up to the wave that doubles the primitive cell. A point with * is interpolated, which is least sure for the lowest branches, and can make a real mode imaginary. At ζ = 0 the longitudinal modes have their shift for that direction.", "Wavevectors q are in the reciprocal axes of the conventional cell.", "The remaining notes are on the crystal's structure and ground state.", "r²SCAN puts Cu's and Ag's filled d levels too high, so such a compound's gap is typically 0.6 to 1.1 eV too narrow, and can close."], "structure": {"cell": {"a": 5.756, "c": 10.391}, "sites": [["Ag", "4a", 0, 0, 0], ["Ga", "4b", 0, 0, 0.5], ["S", "8d", 0.2893, 0.25, 0.125]], "relaxed_in": "r²SCAN", "starting_structure": "a measured one from the Crystallography Open Database"}, "values": {"has_imaginary_modes": false, "highest_frequency_cm-1": 389, "optical_frequencies_at_gamma_cm-1": [35, 35, 56, 64, 97, 97, 157, 157, 189, 205, 218, 218, 242, 289, 314, 314, 327, 356, 357, 359, 359], "highest_longitudinal_frequency_at_gamma_cm-1": 389, "frequencies_at_zone_boundary_cm-1": {"q = (1/2, 0, 1/2)": [34, 40, 49, 55, 63, 70, 86, 97, 121, 143, 157, 167, 198, 220, 229, 235, 288, 314, 328, 338, 352, 359, 368, 371], "q = (0, 0, 1)": [35, 35, 51, 51, 56, 56, 89, 89, 137, 137, 163, 163, 214, 214, 227, 227, 309, 309, 330, 330, 352, 352, 375, 375], "q = (1/2, 1/2, 0)": [39, 39, 46, 46, 51, 51, 91, 91, 134, 134, 170, 170, 211, 211, 230, 230, 299, 299, 333, 333, 352, 352, 369, 369]}, "dispersion_cm-1": {"(ζ, 0, 0)": {"ζ = 0": [0, 0, 0, 35, 35, 56, 64, 97, 97, 157, 159, 189, 205, 218, 224, 242, 289, 314, 327, 339, 356, 357, 359, 379], "ζ = 1/4*": [26, 32, 38, 43, 55, 63, 71, 95, 97, 151, 158, 183, 202, 223, 225, 238, 288, 313, 327, 341, 352, 361, 361, 376], "ζ = 1/2*": [39, 44, 46, 52, 65, 71, 85, 98, 115, 140, 156, 173, 196, 225, 226, 236, 290, 311, 328, 343, 350, 359, 368, 370], "ζ = 3/4*": [38, 44, 51, 51, 56, 62, 89, 95, 134, 137, 159, 166, 200, 217, 226, 235, 299, 309, 329, 338, 352, 355, 371, 373], "ζ = 1": [35, 35, 51, 51, 56, 56, 89, 89, 137, 137, 163, 163, 214, 214, 227, 227, 309, 309, 330, 330, 352, 352, 375, 375]}, "(ζ, ζ, 0)": {"ζ = 0": [0, 0, 0, 35, 35, 56, 64, 97, 97, 157, 159, 189, 205, 218, 224, 242, 289, 314, 327, 339, 356, 357, 359, 379], "ζ = 1/8*": [21, 21, 37, 39, 44, 58, 68, 95, 97, 155, 158, 185, 204, 219, 226, 240, 288, 313, 328, 339, 355, 358, 360, 378], "ζ = 1/4*": [32, 36, 42, 42, 62, 69, 82, 95, 98, 147, 158, 179, 203, 221, 230, 234, 288, 310, 329, 339, 352, 358, 362, 376], "ζ = 3/8*": [39, 41, 42, 44, 58, 61, 89, 92, 120, 140, 164, 174, 204, 220, 229, 231, 291, 305, 330, 337, 351, 355, 365, 372], "ζ = 1/2": [39, 39, 46, 46, 51, 51, 91, 91, 134, 134, 170, 170, 211, 211, 230, 230, 299, 299, 333, 333, 352, 352, 369, 369]}, "(0, 0, ζ)": {"ζ = 0": [0, 0, 0, 35, 35, 56, 64, 97, 97, 157, 157, 189, 218, 218, 230, 242, 289, 314, 314, 327, 357, 359, 359, 389], "ζ = 1/4*": [14, 14, 33, 37, 37, 56, 67, 96, 96, 158, 158, 185, 218, 218, 229, 241, 291, 316, 316, 325, 358, 358, 360, 388], "ζ = 1/2*": [26, 26, 43, 43, 48, 54, 84, 93, 93, 161, 161, 175, 216, 216, 227, 236, 295, 321, 322, 322, 356, 356, 364, 385], "ζ = 3/4*": [33, 33, 50, 52, 52, 52, 91, 91, 112, 158, 163, 163, 214, 214, 226, 231, 302, 315, 327, 327, 354, 354, 369, 380], "ζ = 1": [35, 35, 51, 51, 56, 56, 89, 89, 137, 137, 163, 163, 214, 214, 227, 227, 309, 309, 330, 330, 352, 352, 375, 375]}}, "density_of_states": {"bin_width_cm-1": 20, "percent_of_modes": [0, 7, 14, 4, 9, 1, 3, 5, 6, 1, 6, 9, 0, 0, 4, 4, 8, 9, 8, 0]}, "mean_frequency_cm-1": 194, "mean_frequency_by_element_cm-1": {"Ag": 69, "Ga": 180, "S": 264}, "debye_temperature_of_the_mean_frequency_K": 373, "widest_gap_cm-1": 46, "branch_groups": [{"branches": 16, "range_cm-1": [0, 242], "kinetic_energy_percent": {"Ag": 37, "S": 35, "Ga": 28}}, {"branches": 4, "range_cm-1": [288, 343], "kinetic_energy_percent": {"S": 78, "Ga": 22}}, {"branches": 4, "range_cm-1": [350, 389], "kinetic_energy_percent": {"S": 83, "Ga": 17}}], "zero_point_energy_meV_per_atom": 36.1, "vibrational_free_energy_meV_per_atom": {"50 K": 35, "100 K": 30, "200 K": 9, "298 K": -21, "600 K": -157, "1000 K": -396}, "vibrational_entropy_J_per_K_mol_atoms": {"50 K": 5.9, "100 K": 13.5, "200 K": 25.6, "298 K": 34.3, "600 K": 50.8, "1000 K": 63.4}, "isochoric_heat_capacity_J_per_K_mol_atoms": {"50 K": 8.0, "100 K": 14.1, "200 K": 20.5, "298 K": 22.7, "600 K": 24.3, "1000 K": 24.7}, "isochoric_specific_heat_at_298_K_J_per_g_K": 0.376, "mean_on_site_force_constant_N_per_m": {"Ag": 46, "Ga": 177, "S": 148}, "rms_displacement_along_one_axis_at_298_K_Å": {"Ag": 0.167, "Ga": 0.104, "S": 0.113}, "rms_displacement_along_one_axis_at_0_K_Å": {"Ag": 0.055, "Ga": 0.044, "S": 0.052}, "rms_displacement_by_axis_at_298_K_Å": {"Ag": {"c": 0.176, "perpendicular to c": 0.162}, "Ga": {"c": 0.105, "perpendicular to c": 0.104}, "S": {"c": 0.121, "perpendicular to c": 0.108}}}, "measured": ["The measured highest zone-centre phonon that isn't an LO mode is 368 cm⁻¹, a transverse E mode (quoted by Yang et al., Materials, 2018).", "A measured frequency includes anharmonicity, which a harmonic one leaves out, and a mode that the measurement doesn't see can lie higher.", "Measured: Debye temperature 255 K (T -> 0 K).", "Measured: Debye temperature 255 K (T → 0 K).", "Measured: heat capacity 97.6 J/(mol K) (292 K).", "Measured: heat capacity 24.4 J/(K·mol of atoms) (292 K).", "Measured: highest zone-centre phonon 368.3 cm⁻¹ (E(TO) mode).", "Measured: standard entropy 145.1 J/(mol K) (298 K, EMF).", "Measured: standard entropy 36.27 J/(K·mol of atoms) (298 K, EMF)."], "ground_state": {"method": "r²SCAN", "program": "dft", "energy_above_hull_meV_per_atom": 0, "magnetic_order": "none"}, "notes_on_the_results": {"notes": ["The zone's boundary is listed only where a wave doubles the cell. The softest mode there has 69% of its kinetic energy on Ag, 16% on S and 15% on Ga. Ag moves furthest."]}, "run_times": {"this_property": ["r²SCAN single point, 9 runs (8 atoms, 128 k-points): 15 to 23 s each on 4 vCPUs (AMD EPYC), summing to 3.1 min.", "r²SCAN single point, 23 runs (16 atoms, 64 k-points): 10 to 21 s each on 16 vCPUs, summing to 5.2 min.", "r²SCAN DFPT permittivity and Born charges with their ground state (8 atoms, 5×5×5 k-mesh, further k-points of its own for the field's response): 19 s on 16 vCPUs (AMD EPYC).", "phonopy, phonon spectrum and thermal properties from given force constants (8 atoms): 3 s on 4 vCPUs (AMD EPYC).", "phonopy, phonon density of states from given force constants (8 atoms): 2 s on 4 vCPUs (AMD EPYC).", "phonopy, phonon dispersion from given force constants (8 atoms): 2 s on 4 vCPUs (AMD EPYC).", "Together these used 1.7 vCPU-hours."]}}